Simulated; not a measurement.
{"material": "amorphous Hf₅₅Sc₄₅ oxide", "nominal_atomic_percent": {"Hf": 19.82, "O": 63.96, "Sc": 16.22}, "how_its_cells_were_made": "The learned potential PET-MAD-S 1.6 cooled 6 melts of about 99 atoms (starting temperature 4100 to 4500 K) at 91 to 300 K/ps, with its pressure corrected to DFT's, to 45% of their starting temperature, and then to 300 K in a few ps. VASP, in r²SCAN+rVV10 without spin, then relaxed each glass's atoms and volume at 0 K. Springs kept the hot anions from pairing. So fast a quench leaves more disorder than a real glass has, and the composition may really crystallise or unmix.", "cell": "Number 4 of 6. One cell's values scatter about the glass's.", "atoms_in_the_cell": {"Hf": 20, "O": 64, "Sc": 16}, "structure": {"method": "A learned potential's quench, last relaxed in r²SCAN+rVV10 by our DFT code.", "cubic_cell_side_angstrom": 10.667, "positions_angstrom": {"Hf": [[9.56, 6.73, 6.1], [6.26, 7.63, 3.43], [5.49, 1.49, 5.78], [3.02, 7.56, 1.97], [7.56, 2.8, 0.09], [2.64, 2.03, 8.41], [10.22, 1.28, 2.75], [5.58, 5.39, 0.71], [7.02, 9.4, 7.45], [9.68, 8.04, 2.61], [7.65, 6.39, 9.07], [1.57, 0.66, 5.72], [8.65, 4.81, 2.83], [0.03, 3.6, 5.28], [8.83, 10.19, 4.9], [8.72, 9.67, 10.2], [4.16, 9.86, 4.28], [6.97, 4.67, 5.72], [1.86, 7.7, 4.92], [0.33, 6.74, 0.07]], "O": [[2.84, 6.32, 6.14], [4.03, 2.72, 9.9], [8.42, 10.62, 8.38], [4.39, 4.12, 1.71], [9.08, 5.08, 4.89], [6.54, 1.93, 9.22], [0.94, 0.72, 1.38], [3.39, 0.95, 4.95], [5.37, 9.37, 2.71], [1.05, 2.93, 9.15], [2.25, 6.43, 3.46], [10.29, 5.93, 1.97], [9.1, 1.94, 1.14], [5.27, 5.07, 6.85], [10.51, 7.4, 4.4], [6.65, 4.54, 9.62], [5.49, 9.84, 8.92], [10.41, 10.32, 6.14], [5.58, 0.99, 3.81], [2.56, 9.04, 3.35], [1.02, 8.21, 9.39], [1.23, 5.49, 9.31], [8.34, 1.0, 3.55], [10.19, 3.5, 3.17], [8.33, 8.51, 6.07], [3.12, 0.34, 9.71], [4.52, 7.87, 4.64], [1.0, 8.26, 1.45], [6.52, 7.11, 10.58], [4.38, 1.45, 7.47], [5.0, 6.75, 2.12], [0.53, 7.81, 6.83], [6.07, 1.83, 1.28], [7.18, 10.34, 0.47], [9.43, 5.73, 9.74], [1.77, 4.16, 4.45], [4.76, 3.28, 4.96], [1.73, 0.2, 7.71], [6.66, 2.91, 6.81], [6.22, 7.52, 7.9], [10.54, 10.56, 9.87], [7.06, 3.88, 3.84], [2.61, 9.39, 5.85], [3.24, 4.01, 7.97], [0.27, 1.63, 4.57], [2.11, 5.99, 0.96], [1.3, 3.47, 0.98], [7.85, 9.06, 3.4], [3.61, 7.96, 8.04], [3.5, 8.68, 0.34], [9.33, 8.13, 0.63], [7.43, 0.5, 6.14], [10.23, 9.93, 3.31], [8.2, 5.59, 7.23], [0.28, 5.25, 6.72], [4.23, 5.81, 9.98], [7.36, 4.37, 1.33], [8.55, 8.25, 8.73], [8.0, 6.7, 2.8], [9.59, 2.93, 6.84], [9.1, 2.83, 9.41], [1.77, 2.54, 6.49], [5.26, 9.9, 6.2], [6.53, 6.51, 5.11]], "Sc": [[4.84, 7.91, 9.68], [0.14, 2.01, 10.64], [3.72, 9.95, 7.68], [3.17, 4.19, 5.92], [1.9, 6.77, 7.95], [5.4, 2.98, 2.98], [4.86, 6.98, 6.45], [2.66, 4.36, 10.36], [6.83, 0.13, 2.41], [5.12, 0.87, 10.2], [10.3, 4.27, 8.43], [1.69, 9.82, 0.16], [8.18, 1.87, 7.74], [0.09, 9.56, 7.96], [1.32, 4.75, 2.53], [5.26, 3.62, 8.39]]}}, "density": {"method": "The volume that VASP's r²SCAN+rVV10 gave after the learned potential's quench.", "known_error": "It was 4% from the measured density (root mean square) in 45 oxide glasses and dense films.", "g_per_cm3": 7.27}, "thermal_conductivity": {"method": "Calculated by the harmonic theory of Allen and Feldman, in r²SCAN+rVV10 without spin, by our plane-wave PAW DFT code. That relaxed the cell's atoms again at its volume, to 0.003 eV/Å, and found its force constants by perturbation theory, at 500 eV and Γ. They were interpolated to 4×4×4 wavevectors, with the long-ranged forces of the Born charges. A mode's diffusivity sums its couplings to the others by the heat flux, and we gave that sum's delta function a Gaussian's standard deviation of 1.2 meV, which is four spacings of the lower half of the modes. The modes have Bose–Einstein statistics, and the structure is frozen at every temperature. Anharmonicity, the long free paths of sound waves, any electrons' heat and a film's interfaces are left out.", "known_error": "It usually reads low, and it failed its check on films. For about 55 bulk oxide glasses at room temperature, it gave a median 0.8 of the measured value, and 0.65 to 1.1 for eight in ten. About a quarter of those were measured as diffusivities, which we multiplied by our own heat capacities. For 19 oxide and nitride films the median was 0.8 too, but that range was 0.5 to 1.6, and it predicted the changes between one laboratory's films no better than assuming none. In–Zn and In–Ga–Zn oxides read 0.45 to 0.75, and no oxide of Hf or Zr could be checked. Other temperatures are nearly unchecked, and the cold values can be much lower still, as Si₃N₄'s was at 100 K.", "at_300_k_w_per_m_k": 0.91, "along_x_y_and_z_at_300_k_w_per_m_k": [0.86, 0.9, 0.97], "by_temperature_w_per_m_k": {"100 K": 0.418, "150 K": 0.603, "200 K": 0.742, "250 K": 0.84, "300 K": 0.91, "400 K": 0.995, "500 K": 1.04, "600 K": 1.07}}, "dielectric_response": {"method": "Perturbation theory in r²SCAN+rVV10 by our DFT code, on a shifted 2×2×2 mesh, with the ions' part from the harmonic modes at Γ. One soft mode can dominate that part in a cell.", "known_error": "These weren't themselves checked against measurements. In 356 oxide cells both constants were a median 2% above those of a method in VASP, whose static constant erred by about 25% against measured oxides. That one was 1.6 to 1.8 times too high for five of nine films with much La or Zr, and only 0.4 to 0.6 of the four highest measured constants, those of Nb₂O₅, SrTa₂O₆, LaLuO₃ and a bismuth borate.", "electronic_dielectric_constant": 4.37, "static_dielectric_constant": 19.8, "mean_born_charges_e": {"Hf": 4.9, "O": -2.48, "Sc": 3.81}}, "notes_on_the_results": {"remarks": ["2 of the 6 melts showed Bragg peaks at first, and ended amorphous only when cooled again, faster."]}, "run_times": ["r²SCAN+rVV10 relaxation, perturbation theory with a field and Allen–Feldman sums in our DFT code (100 atoms): 717 s on 16 vCPUs (AMD EPYC)."]}